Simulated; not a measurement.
{"formula": "HfTa2N4", "space_group": "Cmcm", "property": "band gap", "method": {"name": "HSE06, without phonons or spin–orbit coupling, but for the values that name the coupling", "program": "dft", "known_error": "In our tests HSE06 closed several narrow gaps, of up to 0.3 eV, and an optical one of 0.75 eV. A zero can also be false where the real crystal has a lower symmetry."}, "notes": ["The calculation keeps the crystal's symmetry, so it could miss a gap that needs orbitals or charges to order, or atoms to pair."], "structure": {"cell": {"a": 3.015, "b": 10.073, "c": 10.223}, "sites": [["Hf", "4c", 0, 0.1259, 0.25], ["Ta", "8f", 0, 0.3718, 0.0729], ["N", "4a", 0, 0, 0], ["N", "4c", 0, 0.4691, 0.25], ["N", "8f", 0, 0.2745, 0.6195]], "relaxed_in": "r²SCAN", "starting_structure": "a calculated one from the Alexandria database"}, "values": {"band_gap_eV": 0.0, "band_gap_with_spin_orbit_eV": 0.0}, "ground_state": {"method": "r²SCAN", "program": "dft", "energy_above_hull_meV_per_atom": 59, "band_gap_eV": 0.0, "band_gap_with_spin_orbit_eV": 0.0, "magnetic_order": "none"}, "notes_on_the_results": {"notes": ["When HSE06 is made self-consistent with spin–orbit coupling, there is still no gap."]}, "run_times": {"this_property": ["HSE06 single point with band energies (14 atoms, 96 k-points, bands at 7 k-points): 2.3 min on 16 vCPUs (Intel Xeon).", "HSE06 single point (14 atoms, 96 k-points): 49 s on 16 vCPUs (Intel Xeon).", "r²SCAN+SOC single point with band energies (14 atoms, 192 k-points, with a search for the band edges over many further k-points): 31 s on 16 vCPUs (AMD EPYC).", "HSE06+SOC single point with band energies (14 atoms, 96 k-points, bands at 5 k-points): 8.4 min on 32 vCPUs (AMD EPYC).", "Together these used 5.5 vCPU-hours."]}}